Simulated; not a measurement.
{"series": "Co on C's site in different crystals", "what_changes": "the host, in order of its band gap", "about": "These values are gathered from the members' own records, and the series may have further members that aren't given here. A pair of members is compared in the methods that have both. The methods disagree on it if two put it in opposite orders, each by more than any stated margin, and it's otherwise too close to tell if one is within that margin. Signs are counted likewise. A percentage is null where the mean size is within the margin. Agreement between methods doesn't show that they're right.", "quantities": [{"quantity": "the donor level, at which it stops being positive, in eV below the conduction-band bottom", "methods_and_checks": ["Each member is one guest atom in a supercell at one k-point, corrected for the cell's size, and usually by a larger cell in r²SCAN, which in narrow gaps has four. With VASP its structures were searched for in PBEsol and relaxed in r²SCAN, with rVV10 where that is named. The hybrids HSE06 and DD-RSH-CAM, in our DFT code, start mainly from those and from each other's, and r²SCAN's levels are set against HSE06's band edges, so the three aren't independent. Spin–orbit coupling is left out. Where an element has several sites, members may be on different ones. A value that isn't settled is left out, and the members' own records have further doubts. On 104 measured levels r²SCAN was 14% of the gap off on average, which passed our mark. It missed on 3d metals on a site and in Ge. On 105 measured levels HSE06 was 13% of the gap off on average, which passed our mark. It missed on 3d metals on a site, on interstitials and in Ge. On 98 measured levels DD-RSH-CAM was 16% of the gap off on average, which passed our mark. It missed on 3d metals on a site, on interstitials, in Ge, on single acceptors, on interstitial hydrogen and on 3d metals. The tests of the method as it's run here weren't blind: the calculation, and our rules for which values count, were refined after results on those cases had been seen, though nothing was fitted to them. In earlier blind tests against measurement, all three passed our mark on hydrogen and missed it on single donors, and r²SCAN passed it on 3d metals and missed it on single acceptors. A level in the gap is never negative, so the tally of signs says nothing here."], "members": [{"member": "SiC (F-43m)", "note": "A hydrogen-like model gives it in HSE06 and DD-RSH-CAM. It isn't settled in r²SCAN.", "HSE06": 0.04, "DD-RSH-CAM": 0.04}, {"member": "SiC (P6_3mc)", "r²SCAN": 0.76, "HSE06": 0.85, "DD-RSH-CAM": 0.8}, {"member": "C (Fd-3m)", "r²SCAN": 3.12, "HSE06": 3.4, "DD-RSH-CAM": 3.73}, {"member": "Si2CN4 (Aea2)", "note": "It isn't settled in DD-RSH-CAM.", "r²SCAN": 4.64, "HSE06": 4.9}], "agreement": {"margin": 0.05, "all methods": {"on_each_member's_sign": {"agree": 3, "disagree": 0, "too_close_to_tell": 1}, "on_each_pair's_order": {"agree": 5, "disagree": 0}}, "DD-RSH-CAM against HSE06": {"on_each_member's_sign": {"agree": 2, "disagree": 0, "too_close_to_tell": 1}, "on_each_pair's_order": {"agree": 3, "disagree": 0}, "mean_difference": 0.0933, "mean_absolute_difference_as_percent_of_the_mean_size": 8.9, "mean_absolute_difference_in_changes_between_members_as_percent_of_their_mean_size": 11.3}, "r²SCAN against HSE06": {"on_each_member's_sign": {"agree": 3, "disagree": 0}, "on_each_pair's_order": {"agree": 3, "disagree": 0}, "mean_difference": -0.21, "mean_absolute_difference_as_percent_of_the_mean_size": 6.9, "mean_absolute_difference_in_changes_between_members_as_percent_of_their_mean_size": 4.7}}}, {"quantity": "the acceptor level, at which it turns negative, in eV above the valence-band top", "methods_and_checks": ["Each member is one guest atom in a supercell at one k-point, corrected for the cell's size, and usually by a larger cell in r²SCAN, which in narrow gaps has four. With VASP its structures were searched for in PBEsol and relaxed in r²SCAN, with rVV10 where that is named. The hybrids HSE06 and DD-RSH-CAM, in our DFT code, start mainly from those and from each other's, and r²SCAN's levels are set against HSE06's band edges, so the three aren't independent. Spin–orbit coupling is left out. Where an element has several sites, members may be on different ones. A value that isn't settled is left out, and the members' own records have further doubts. On 104 measured levels r²SCAN was 14% of the gap off on average, which passed our mark. It missed on 3d metals on a site and in Ge. On 105 measured levels HSE06 was 13% of the gap off on average, which passed our mark. It missed on 3d metals on a site, on interstitials and in Ge. On 98 measured levels DD-RSH-CAM was 16% of the gap off on average, which passed our mark. It missed on 3d metals on a site, on interstitials, in Ge, on single acceptors, on interstitial hydrogen and on 3d metals. The tests of the method as it's run here weren't blind: the calculation, and our rules for which values count, were refined after results on those cases had been seen, though nothing was fitted to them. In earlier blind tests against measurement, all three passed our mark on hydrogen and missed it on single donors, and r²SCAN passed it on 3d metals and missed it on single acceptors. A level in the gap is never negative, so the tally of signs says nothing here."], "members": [{"member": "SiC (F-43m)", "note": "None is counted, though there may be one, in r²SCAN and HSE06.", "DD-RSH-CAM": 2.41}, {"member": "SiC (P6_3mc)", "r²SCAN": 2.6, "HSE06": 2.49, "DD-RSH-CAM": 2.66}, {"member": "C (Fd-3m)", "r²SCAN": 3.54, "HSE06": 3.27, "DD-RSH-CAM": 3.06}, {"member": "Si2CN4 (Aea2)", "note": "It isn't settled in DD-RSH-CAM.", "r²SCAN": 3.12, "HSE06": 2.83}], "agreement": {"margin": 0.05, "all methods": {"on_each_member's_sign": {"agree": 3, "disagree": 0}, "on_each_pair's_order": {"agree": 3, "disagree": 0}}, "r²SCAN against DD-RSH-CAM": {"on_each_member's_sign": {"agree": 2, "disagree": 0}, "on_each_pair's_order": {"agree": 1, "disagree": 0}, "mean_difference": 0.21, "mean_absolute_difference_as_percent_of_the_mean_size": 9.4, "mean_absolute_difference_in_changes_between_members_as_percent_of_their_mean_size": 135.0}, "HSE06 against DD-RSH-CAM": {"on_each_member's_sign": {"agree": 2, "disagree": 0}, "on_each_pair's_order": {"agree": 1, "disagree": 0}, "mean_difference": 0.02, "mean_absolute_difference_as_percent_of_the_mean_size": 6.6, "mean_absolute_difference_in_changes_between_members_as_percent_of_their_mean_size": 95.0}}}, {"quantity": "formation energy from the elements at 0 K, with the Fermi level in mid-gap, in eV", "methods_and_checks": ["The guest comes from its element at 0 K, and any atom that it replaces returns to its own, so no compound limits their chemical potentials. The Fermi level is in the middle of HSE06's gap, and each method has its own lowest charge there. The elements have r²SCAN's structures and magnetic orders in each method, but for weak moments and moves worth under 0.05 eV, and any change that r²SCAN found in a larger supercell is added in each. Unless it's noted otherwise, the r²SCAN and rev-vdW-DF2 values are VASP's, shifted by our DFT code's difference from it on single points in r²SCAN. The HSE06 value comes from the same code and supercells as its levels, with no dispersion forces. The rev-vdW-DF2 value comes from single points in VASP on r²SCAN's structures and spins, at each charge within 0.5 eV of the lowest in r²SCAN. HSE06's and rev-vdW-DF2's formation energies haven't been checked against measurements."], "members": [{"member": "SiC (F-43m)", "note": "HSE06's value rests on elemental Co, and a hybrid is poorly suited to a magnetic metal.", "r²SCAN": 3.99, "HSE06": 4.01, "rev-vdW-DF2": 3.61}, {"member": "SiC (P6_3mc)", "note": "HSE06's value rests on elemental Co, and a hybrid is poorly suited to a magnetic metal.", "r²SCAN": 4.56, "HSE06": 4.61, "rev-vdW-DF2": 4.19}, {"member": "C (Fd-3m)", "note": "HSE06's value rests on elemental Co, and a hybrid is poorly suited to a magnetic metal.", "r²SCAN": 6.81, "HSE06": 7.0, "rev-vdW-DF2": 6.91}, {"member": "Si2CN4 (Aea2)", "note": "The charge in mid-gap is 0 in r²SCAN, −1 in HSE06, 0 in rev-vdW-DF2. HSE06's value rests on elemental Co, and a hybrid is poorly suited to a magnetic metal.", "r²SCAN": 4.39, "HSE06": 4.28, "rev-vdW-DF2": 4.48}], "agreement": {"margin": 0.1, "all methods": {"on_each_member's_sign": {"agree": 4, "disagree": 0}, "on_each_pair's_order": {"agree": 5, "disagree": 1}}, "HSE06 against r²SCAN": {"on_each_member's_sign": {"agree": 4, "disagree": 0}, "on_each_pair's_order": {"agree": 6, "disagree": 0}, "mean_difference": 0.0375, "mean_absolute_difference_as_percent_of_the_mean_size": 1.9, "mean_absolute_difference_in_changes_between_members_as_percent_of_their_mean_size": 10.8}, "rev-vdW-DF2 against r²SCAN": {"on_each_member's_sign": {"agree": 4, "disagree": 0}, "on_each_pair's_order": {"agree": 5, "disagree": 1}, "mean_difference": -0.14, "mean_absolute_difference_as_percent_of_the_mean_size": 4.8, "mean_absolute_difference_in_changes_between_members_as_percent_of_their_mean_size": 22.0}}}]}